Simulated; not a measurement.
{"formula": "Pd3Au2Zn4", "space_group": "C2/m", "property": "Bader charges", "method": {"name": "r²SCAN, with Bader's analysis of the density", "program": "our DFT code", "known_error": "In our tests on over 100 crystals, our DFT code's and VASP's mean charges of an element differed by 0.01 e in the median, and by about 0.3 e at most, in perchlorates, where our DFT code's match a calculation with all the electrons."}, "notes": ["Sites are numbered by element in the order of the structure's list, and are given only where an element's atoms differ by 0.05 e or more.", "A Bader charge is not an oxidation state: in a salt it's usually smaller, and in an alloy it also counts how the atoms share the space.", "Our own script averages the atoms' charges, and gives any maximum of the density on a bond between two like atoms of a non-metal or metalloid to those atoms.", "Electrons between the atoms, as in an electride, count as an atom's unless the density has a maximum there.", "The values leave out spin–orbit coupling."], "structure": {"cell": {"a": 8.04, "b": 4.096, "c": 8.161, "beta": 98.81}, "sites": [["Pd", "2a", 0, 0, 0], ["Pd", "4i", 0.3346, 0, 0.4234], ["Au", "4i", 0.3371, 0, 0.7817], ["Zn", "4i", 0.0073, 0, 0.3435], ["Zn", "4i", 0.3326, 0, 0.1078]], "relaxed_in": "r²SCAN", "starting_structure": "a calculated one from the Alexandria database"}, "values": {"mean_charges_e": {"Pd": -0.33, "Au": -0.57, "Zn": 0.53}, "charges_of_unlike_sites_e": {"Pd1": -0.38, "Pd2": -0.31}, "mean_basin_volumes_Å3": {"Pd": 16.5, "Au": 19.1, "Zn": 11.3}}, "ground_state": {"method": "r²SCAN", "program": "our DFT code", "energy_above_hull_meV_per_atom": 45, "magnetic_order": "none"}, "run_times": {"this_property": ["Our DFT code, r²SCAN single point with Bader charges (9 atoms, 648 k-points): 21 s on 16 vCPUs (AMD EPYC)."]}}